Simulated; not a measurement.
{"formula": "MgGa2I8", "space_group": "C2/m", "property": "lattice thermal conductivity", "of": {"temperature_K": 300}, "method": {"name": "the phonons' Boltzmann equation with three-phonon, four-phonon and isotope scattering, and wave-like tunnelling between branches, on forces from r²SCAN+rVV10", "program": "The DFT code, phono3py 4.13 and FourPhonon 1.3, with our own scripts for the force constants", "known_error": "In our test of r²SCAN+rVV10 near 300 K on 14 crystals of layers or chains, and none of molecules, it was typically a factor of 1.4 from the measured value, and mostly too high."}, "notes": ["The crystal is taken as perfectly ordered, and any mixing of its elements on one kind of site, as in a solid solution, would usually lower the conductivity, and greatly if their masses differ widely.", "The conductivity is a mean over directions, for the perfect lattice as it is at 0 K, whether or not that survives to this temperature.", "The force constants were fitted to the forces in 128 randomly displaced supercells, with Born charges found by perturbation theory with r²SCAN.", "The strongest bonds set the cubic forces' share, which says little of a loosely held atom.", "The carriers' medians are weighted by the heat that each mode carries, and that of the free path needn't be the product of the other two. These medians follow whichever modes still carry the heat, so more scattering can raise them.", "Branches are counted from the lowest at each wavevector.", "The phonons' mesh has 770 wavevectors, and a listed mode's share of the heat is that of all its equivalent wavevectors together. The modes nearest Γ also stand for the longer waves that the mesh misses, so their shares, and those of the lowest frequencies, depend on the mesh. The four-phonon rates are sampled at random, so the lifetime and share of a mode that is scattered mostly that way can be far off.", "Tunnelling between branches is in the conductivity, and is left out of the shares of the heat and of the medians.", "An element's sites are numbered in the order in which the structure lists them.", "Wavevectors q are in the reciprocal axes of the conventional cell.", "The values leave out spin–orbit coupling.", "The remaining notes are on the crystal's structure and ground state.", "The gap of a halide in r²SCAN+rVV10 is typically 25 to 35% too narrow, by our tests.", "With spin–orbit coupling a gap in r²SCAN+rVV10 is usually too narrow, so it needn't be nearer the real one than the gap without."], "caution": "Some of these results are doubtful; see the notes after them.", "values": {"conductivity_W_per_m_K": 0.44, "conductivity_by_axis_W_per_m_K": {"a": null, "b": null, "c": null}, "principal_conductivities_W_per_m_K": [null, null, 0.73], "isotopically_pure_conductivity_W_per_m_K": 0.44, "conductivity_in_100_nm_grains_W_per_m_K": 0.39, "frequency_below_which_heat_is_carried_in_100_nm_grains_cm-1": {"50%": 24, "90%": 66}, "percent_of_heat_by_the_lowest_three_branches_in_100_nm_grains": 71, "lattice_thermal_diffusivity_mm2_per_s": 0.43, "isochoric_heat_capacity_MJ_per_m3_K": 1.03, "heat_carriers": {"median_free_path_nm": 8.7, "median_speed_km_per_s": 1.2, "median_lifetime_ps": 6.7, "percent_of_heat_capacity_that_carries_half_the_heat": 1.7}, "frequency_below_which_heat_is_carried_cm-1": {"50%": 21, "90%": 61}, "percent_of_heat_by_frequency_cm-1": {"0 to 10": 15, "10 to 20": 31, "20 to 30": 26, "30 to 40": 10, "40 to 50": 5, "50 to 60": 4, "60 to 70": 3, "70 to 80": 2, "80 to 90": 1, "over 90": 4}, "percent_of_heat_by_branch": {"1": 23, "2": 26, "3": 26, "4": 2, "5": 2, "6": 2, "7 to 33": 19}, "modes_that_carry_the_most_heat": [{"branch": 3, "at": "q = (0, 0, 1/11)", "equivalent_wavevectors": 2, "frequency_cm-1": 12, "speed_km_per_s": 2.8, "lifetime_ps": 33, "percent_of_heat": 2.9}, {"branch": 3, "at": "q = (0, 1/7, 1/11)", "equivalent_wavevectors": 4, "frequency_cm-1": 15, "speed_km_per_s": 2.4, "lifetime_ps": 16, "percent_of_heat": 2.1}, {"branch": 3, "at": "q = (1/5, 0, 0)", "equivalent_wavevectors": 2, "frequency_cm-1": 9, "speed_km_per_s": 2.0, "lifetime_ps": 33, "percent_of_heat": 1.6}, {"branch": 1, "at": "q = (1/5, 0, 0)", "equivalent_wavevectors": 2, "frequency_cm-1": 5, "speed_km_per_s": 1.3, "lifetime_ps": 59, "percent_of_heat": 1.2}, {"branch": 2, "at": "q = (0, 0, 1/11)", "equivalent_wavevectors": 2, "frequency_cm-1": 6, "speed_km_per_s": 1.4, "lifetime_ps": 56, "percent_of_heat": 1.2}, {"branch": 3, "at": "q = (1/5, 0, −1/11)", "equivalent_wavevectors": 2, "frequency_cm-1": 14, "speed_km_per_s": 2.4, "lifetime_ps": 19, "percent_of_heat": 1.1}, {"branch": 3, "at": "q = (0, 1/7, 0)", "equivalent_wavevectors": 2, "frequency_cm-1": 8, "speed_km_per_s": 1.4, "lifetime_ps": 32, "percent_of_heat": 1.0}, {"branch": 1, "at": "q = (0, 1/7, 1/11)", "equivalent_wavevectors": 4, "frequency_cm-1": 8, "speed_km_per_s": 1.3, "lifetime_ps": 26, "percent_of_heat": 1.0}], "heat_capacity_weighted_anharmonic_linewidth_percent_of_frequency": 5.4, "cubic_forces_at_classical_thermal_displacements_percent_of_harmonic": 21, "four_phonon_percent_of_heat_carrying_phonons_scattering": 16, "tunnelling_percent_of_conductivity": 18}, "structure": {"cell": {"a": 14.522, "b": 8.681, "c": 6.84, "beta": 91.89}, "sites": [["Mg", "2a", 0, 0, 0], ["Ga", "4i", 0.1743, 0, 0.6172], ["I", "4i", 0.1755, 0, 0.2423], ["I", "4i", 0.3397, 0, 0.7384], ["I", "8j", 0.0831, 0.2309, 0.7559]], "relaxed_in": "r²SCAN+rVV10", "starting_structure": "a calculated one from the Open Quantum Materials Database"}, "ground_state": {"method": "r²SCAN+rVV10", "program": "dft", "energy_above_hull_meV_per_atom": 6, "magnetic_order": "none"}, "notes_on_the_results": {"notes": ["The direction of the lowest principal value lies along b.", "The lowest value by direction isn't settled, since much of it is tunnelling between modes, which this method overestimates across weakly bound layers or chains. So only the highest counts as a value. The middle principal value, 0.38, may be too high, since 21% of it is tunnelling between modes, which this method overestimates across weakly bound chains or molecules.", "The conductivity would be 18% higher without four-phonon scattering, and 1% lower in the relaxation-time approximation.", "Our own correction for the longest sound waves, which phono3py's mesh samples poorly, gives 8% of the conductivity.", "The grains' walls are taken to scatter every phonon. The conductivity in grains includes 0.08 W/(m K) of tunnelling, which was calculated again with the walls' scattering added to the modes' widths.", "Tunnelling isn't calculated again for the mean values without four-phonon scattering and with one isotope of each element, but is held at 0.08 W/(m K).", "By the fitted force constants, the lowest optical mode at Γ is 30 cm⁻¹, with 92% of its kinetic energy on I (52% on I2 and 40% on I3); and the lowest mode of the waves that double the cell, at q = (1/2, 1/2, 0), is 12 cm⁻¹, with 85% of its kinetic energy on I (48% on I3 and 18% on I2) and 13% on Ga. Under 40 cm⁻¹ the fit can be off by tens of cm⁻¹, and can hide a weak instability. A mode can be low because its atoms are heavy, so these shares needn't show which atom is held most loosely.", "At 300 K its phonons are strongly damped. Heat then also shifts their frequencies, which is left out, and can change the value by a third or more.", "A separate calculation of its harmonic spectrum, by frozen waves, found no imaginary mode at its own wavevectors.", "The remaining notes are on the crystal's structure and ground state.", "The crystal's relaxation moved far from the starting structure."]}, "run_times": {"this_property": ["Drawing of randomly displaced supercells: 2 s on 4 vCPUs (AMD EPYC).", "r²SCAN+rVV10 single point, 36 runs: from 27 s to 40 s (both of those: 33 atoms, 4 k-points) on 4 vCPUs (Intel Xeon), summing to 20 min.", "r²SCAN+rVV10 single point, 96 runs: from 6 s (44 atoms, 4 k-points) to 45 s (55 atoms, 4 k-points) on 16 vCPUs, summing to 25 min.", "r²SCAN DFPT permittivity and Born charges with their ground state (11 atoms, 32 k-points, further k-points of its own for the field's response): 70 s on 16 vCPUs (Intel Xeon).", "phono3py and FourPhonon, phonon Boltzmann transport with three-phonon scattering and randomly sampled four-phonon processes, after a fit of force constants to given forces (11 atoms, 770 three-phonon q-points): 4.6 min on 16 vCPUs (AMD EPYC).", "Together these used 9.5 vCPU-hours."]}}